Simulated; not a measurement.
{"formula": "CaFe2Ti2(PO4)6", "space_group": "R3", "property": "surface energy and band edges", "of": {"face": "(1 0 -1 1)", "terminations": ["O, with FeO at 0.14 Å beneath it as cut", "2 O, with PO at 0.23 Å beneath it as cut"]}, "method": {"name": "r²SCAN on a slab", "program": "dft"}, "notes": ["The cut breaks 4.7 Fe–O (1.93 to 2.07 Å), 3.1 Ti–O (1.92 to 1.96 Å), 1.6 Ca–O (2.37 Å) and 1.6 P–O (1.54 Å) bonds per nm², for the two new faces together.", "The slab's two sides differ, so its energy and stress are their means, and any pair of numbers is in the order of the terminations.", "In r²SCAN+U (U = 2.5 eV on Fe and 1.4 eV on Ti) the crystal has a gap of 0.49 eV. Here it's relaxed and cut without the U, which our slabs keep only for closed shells, or for magnets with a clear gap. The slab's d or f electrons may still have settled in other orbitals than the crystal's, which isn't checked directly.", "The slab is bare and stoichiometric. A learned potential (PET-OMat) chose its cut and starting positions, from which r²SCAN relaxed it, with its middle held.", "The remaining notes are on the crystal's structure and ground state.", "r²SCAN can choose the wrong magnetic order, or give one to a crystal that really has none."], "caution": "Some of these results are doubtful; see the notes after them.", "structure": {"cell": {"a": 8.219, "c": 22.167}, "sites": [["Ca", "3a", 0, 0, -0.0001], ["Fe", "3a", 0, 0, 0.1479], ["Fe", "3a", 0, 0, 0.6478], ["Ti", "3a", 0, 0, 0.3534], ["Ti", "3a", 0, 0, 0.8535], ["P", "9b", 0.0039, 0.2835, 0.7467], ["P", "9b", 0.0403, 0.661, 0.9181], ["O", "9b", 0.0261, 0.8125, 0.1921], ["O", "9b", -0.0333, 0.8005, 0.9131], ["O", "9b", 0.0859, 0.2135, 0.6957], ["O", "9b", 0.086, 0.2269, 0.3994], ["O", "9b", 0.1443, 0.4757, 0.4734], ["O", "9b", 0.1876, 0.7402, 0.9685], ["O", "9b", 0.206, 0.7499, 0.2666], ["O", "9b", 0.1454, 0.4924, 0.7495]], "relaxed_in": "r²SCAN", "starting_structure": "a calculated one from the Materials Project", "slab": {"atoms": 105, "thickness_A": 20.3, "surface_cell": {"a": 8.22, "b": 8.78, "gamma": 117.9}}}, "values": {"mean_surface_energy_J_per_m2": null, "ionisation_energy_eV": null, "electron_affinity_eV": null}, "ground_state": {"method": "r²SCAN", "program": "dft", "energy_above_hull_meV_per_atom": 34, "magnetic_order": "ferromagnetic"}, "notes_on_the_results": {"notes": ["The slab, or the cell that it's set against, may not have kept the crystal's state of spins and orbitals, since the slab has under a quarter of that cell's gap. So its figures are unreliable, and none is given as a value.", "The remaining notes are on the crystal's structure and ground state.", "The crystal's relaxation moved far from the starting structure.", "Without a U, the gap in r²SCAN of a compound with moments on an open d shell can be several times too narrow."], "on_the_method": {"known_error": "None applies, since it gives no value."}}, "run_times": {"this_property": ["The learned potential PET-OMat, first guess at the structure, which DFT may not use (35 atoms): 12 s on 4 vCPUs (Intel Xeon).", "The learned potential PET-OMat, screening and relaxations of candidate slabs, 7 runs: from 11 s (at most 96 atoms) to 26 min (at most 200 atoms, 12 faces) on 16 vCPUs (AMD EPYC), summing to 46 min.", "r²SCAN single point, 26 runs (spin-polarised): from 18 s (35 atoms, 36 k-points) to 38 min (105 atoms, 49 k-points, cell with vacuum) on 16 vCPUs, summing to 4.3 h.", "r²SCAN single point, 3 runs (175 atoms, 35 k-points, spin-polarised, cell with vacuum): 23 to 53 min each on 32 vCPUs (Intel Xeon), summing to 2.0 h.", "r²SCAN relaxation in a fixed cell, 10 runs (spin-polarised, cell with vacuum): from 82 s (70 atoms, 4 k-points, 8 steps) to 46 min (105 atoms, 25 k-points, 17 steps) on 16 vCPUs (Intel Xeon), summing to 2.1 h.", "r²SCAN relaxation in a fixed cell (175 atoms, 15 k-points, spin-polarised, cell with vacuum, 13 steps): 41 min on 32 vCPUs (Intel Xeon).", "r²SCAN single point with band energies, 3 runs (105 atoms, bands at 20 k-points, spin-polarised, cell with vacuum): from 11 min (16 k-points) to 39 min (49 k-points) on 16 vCPUs (Intel Xeon), summing to 80 min.", "r²SCAN single point with band energies (35 atoms, 16 k-points, bands at 1 k-point, spin-polarised): 38 s on 4 vCPUs (Intel Xeon).", "r²SCAN single point with band energies (175 atoms, 35 k-points, bands at 17 k-points, spin-polarised, cell with vacuum): 32 min on 32 vCPUs (Intel Xeon).", "HSE06 single point with band energies (35 atoms, 16 k-points, bands at 2 k-points, spin-polarised): 92 s on 16 vCPUs (Intel Xeon).", "HSE06 single point, 3 runs (spin-polarised, cell with vacuum): from 7.2 min (70 atoms, 4 k-points) to 29 min (105 atoms, 6 k-points) on 16 vCPUs (Intel Xeon), summing to 58 min.", "HSE06 single point, unfinished (70 atoms, 9 k-points, spin-polarised, cell with vacuum): 5.0 h on 32 vCPUs (Intel Xeon).", "Together these used 415 vCPU-hours.", "These runs were for 5 cuts of its faces together."]}}